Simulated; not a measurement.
{"formula": "Zn2SiO5", "space_group": "Imm2", "property": "band gap", "method": {"name": "HSE06, without phonons or spin–orbit coupling, but for the values that name the coupling", "program": "dft"}, "notes": ["HSE06's band edges were sought on its k-mesh, at points where the ground state's bands lie at or near their edges, and where its own levels pointed to a narrower gap. So a place that symmetry doesn't fix is usually taken from those bands, and is only rough.", "Coordinates of k are in the reciprocal axes of the conventional cell."], "values": {"band_gap_eV": 4.4, "gap_type": "indirect", "valence_top_at": "near k = (0.42, 0, 0)", "conduction_bottom_at": "Γ", "least_direct_gap_eV": 4.44, "least_direct_gap_at": "Γ", "band_gap_with_spin_orbit_eV": 4.4}, "structure": {"cell": {"a": 7.686, "b": 11.125, "c": 5.078}, "sites": [["Zn", "8e", 0.2222, 0.1541, 0], ["Si", "4d", 0, 0.1376, 0.488], ["O", "2a", 0, 0, 0.3782], ["O", "2b", 0, 0.5, 0.629], ["O", "4c", 0.3471, 0, 0.9613], ["O", "4d", 0, 0.1431, 0.8072], ["O", "8e", 0.1733, 0.1996, 0.3665]], "relaxed_in": "r²SCAN", "starting_structure": "a calculated one from the Alexandria database"}, "ground_state": {"method": "r²SCAN", "program": "dft", "energy_above_hull_meV_per_atom": 115, "band_gap_eV": 2.93, "magnetic_order": "none"}, "notes_on_the_results": {"notes": ["Spin–orbit coupling doesn't change the gap in r²SCAN on this structure, and so is taken not to change HSE06's."], "on_the_method": {"known_error": "In our tests on crystals other than halides to which it gave 4 to 6 eV, HSE06 missed 14 measured band gaps by 0.4 eV on average, nearly always too narrow, and 28 edges of absorption by as much, either way."}}, "run_times": {"this_property": ["HSE06 single point with band energies (16 atoms, 45 k-points, bands at 6 k-points): 24 s on 16 vCPUs (AMD EPYC).", "r²SCAN+SOC single point with band energies (16 atoms, 45 k-points, with a search for the band edges over many further k-points): 42 s on 16 vCPUs (AMD EPYC).", "Together these used 18 vCPU-minutes.", "Of these, the runs added for a study of the band edges with spin–orbit coupling (methods run: r²SCAN+SOC) used 11 vCPU-minutes.", "A calculation may also rest on runs that weren't added for it."]}}